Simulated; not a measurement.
{"formula": "SrLuCuSe3", "space_group": "Cmcm", "property": "elastic stiffness", "method": {"name": "r²SCAN, from the stresses under strains of about 1% with the atoms relaxed, at 0 K", "program": "dft", "known_error": "In our tests of r²SCAN on semiconductors and insulators without moments, the bulk modulus was typically 6% from the measured one (167 crystals), and the shear modulus 4%, mostly too high (57)."}, "notes": ["The constants are the independent ones, in Voigt's notation, with x along a and y in the plane of a and b.", "The first three moduli are a polycrystal's, as Hill's means of Reuss's and Voigt's bounds, and they give the sound speeds and the Debye temperature. The hydrostatic bulk modulus is a single crystal's, in the limit of zero pressure. The minimum conductivity is Cahill's estimate of what vibrations alone would carry in the same solid fully disordered, at high temperature, and isn't the crystal's.", "An elastically stable crystal can still have unstable vibrations.", "The remaining notes are on the crystal's structure and ground state.", "r²SCAN puts Cu's and Ag's filled d levels too high, so such a compound's gap is typically 0.6 to 1.1 eV too narrow, and can close."], "caution": "Some of these results are doubtful; see the notes after them.", "values": {"bulk_modulus_GPa": 54.1, "shear_modulus_GPa": 20.4, "young_modulus_GPa": 54.3, "poisson_ratio": 0.33, "elastically_stable": true, "elastic_constants_GPa": {"C11": 124, "C12": 35.0, "C13": 22.8, "C22": 83.7, "C23": 30.8, "C33": 106, "C44": 2.7, "C55": 32.0, "C66": 42.1}, "density_g_per_cm3": 6.56, "hydrostatic_bulk_modulus_GPa": 53.7, "bulk_modulus_bounds_GPa": [53.7, 54.5], "shear_modulus_bounds_GPa": [10.4, 30.4], "universal_anisotropy_index": 9.6, "bulk_over_shear_modulus": 2.65, "young_moduli_along_x_y_z_GPa": [108, 68.0, 93.6], "linear_compressibilities_along_x_y_z_per_TPa": [4.75, 7.68, 6.19], "longitudinal_sound_speed_km_per_s": 3.52, "transverse_sound_speed_km_per_s": 1.76, "mean_sound_speed_km_per_s": 1.98, "debye_temperature_K": 205, "minimum_lattice_thermal_conductivity_W_per_m_K": 0.47}, "structure": {"cell": {"a": 4.045, "b": 13.523, "c": 10.428}, "sites": [["Sr", "4c", 0, 0.2486, 0.25], ["Lu", "4a", 0, 0, 0], ["Cu", "4c", 0, 0.5288, 0.25], ["Se", "4c", 0, 0.923, 0.25], ["Se", "8f", 0, 0.3633, 0.563]], "relaxed_in": "r²SCAN", "starting_structure": "a calculated one from the Materials Project"}, "ground_state": {"method": "r²SCAN", "program": "dft", "energy_above_hull_meV_per_atom": 0, "magnetic_order": "none"}, "notes_on_the_results": {"notes": ["The crystal is so anisotropic that its polycrystal's shear modulus, and what follows from that, is only a rough guide."]}, "run_times": {"this_property": ["r²SCAN relaxation in a fixed cell for the elastic constants, 7 runs (12 atoms, 80 k-points): from 10 s (1 step) to 23 s (4 steps) on 16 vCPUs (AMD EPYC), summing to 2.1 min."]}}